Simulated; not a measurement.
{"formula": "La8GeP3Te4", "space_group": "R-3m", "property": "plasma frequency and Fermi velocity", "method": {"name": "r²SCAN+rVV10", "program": "The DFT code and BoltzTraP2 26.3.1", "known_error": "In our tests on 28 metals, its plasma frequencies missed the measured ones by 13% in the median and were mostly too high, most of all in the magnets Fe and FeSn, at 1.7 and 2.6 times the measured."}, "notes": ["BoltzTraP2 interpolated the bands from 344 irreducible k-points. The sums over the Fermi surface are at 300 K, without spin–orbit coupling. The plasma frequency is Drude's, unscreened. All electrons are taken to have one mean free path λ, which isn't calculated. Correlations that make electrons heavier are left out."], "values": {"plasma_frequency_eV": 3.31, "rms_fermi_velocity_1e5_m_per_s": 5.68, "resistivity_times_mean_free_path_1e-16_ohm_m2": 26.4, "lowest_plasma_frequency_eV": 2.76, "highest_plasma_frequency_eV": 3.55, "resistivity_times_mean_free_path_along_best_axis_1e-16_ohm_m2": 23.3, "resistivity_times_mean_free_path_along_worst_axis_1e-16_ohm_m2": 36.2}, "structure": {"cell": {"a": 8.786, "c": 22.233}, "sites": [["La", "6c", 0, 0, 0.2606], ["La", "18h", 0.1658, 0.8342, 0.593], ["Ge", "3a", 0, 0, 0], ["P", "9e", 0.5, 0, 0], ["Te", "3b", 0, 0, 0.5], ["Te", "9d", 0.5, 0, 0.5]], "relaxed_in": "r²SCAN+rVV10", "starting_structure": "a calculated one from the Alexandria database"}, "ground_state": {"method": "r²SCAN+rVV10", "program": "dft", "energy_above_hull_meV_per_atom": 0, "magnetic_order": "none"}, "notes_on_the_results": {"notes": ["The plasma frequency is 3.55 eV in the ab plane and 2.76 along c, with a root mean square of 3.31. On their own k-mesh, these sums have 0.40 states per eV and atom at the Fermi level.", "The resistivity times λ is 23.3 × 10⁻¹⁶ Ω m² in the ab plane and 36.2 along c, with a harmonic mean of 26.4."]}, "run_times": {"this_property": ["r²SCAN+rVV10 single point with band energies, 7 runs (16 atoms, 98 k-points): from 16 s (bands at 28 k-points) to 1.7 min (bands at 320 k-points) on 16 vCPUs (AMD EPYC), summing to 6.6 min.", "BoltzTraP2, band interpolation and Boltzmann transport, 4 runs (16 atoms, 4 bands): from 2 s (28 irreducible k-points) to 3 s (344 irreducible k-points) on 4 vCPUs (Intel Xeon), summing to 9 s.", "Together these used 1.8 vCPU-hours."]}}